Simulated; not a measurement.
{"formula": "C14H12BrN5O2", "space_group": "P-1", "property": "refractive index and optical absorption", "method": {"name": "r²SCAN+rVV10 by independent particles, moved to HSE06's gap, without excitons, local fields, phonons or spin–orbit coupling", "program": "dft", "known_error": "In our tests on three crystals of molecules or rare-gas atoms the refractive index was 6 to 9% too high, partly because their relaxed cells are denser than the measured ones."}, "notes": ["Local fields, which are strong in a molecule or a molecular ion, would lower the index most along its bonds, and can halve the birefringence, though they hardly changed a carbonate's.", "The onsets rest on HSE06's gap, which is too narrow in such crystals, and leave out excitons, which lower a real edge and so take back much of that error, or reverse it. In our two tests, that gap lay 0.3 and 0.4 eV above the measured edge of absorption.", "Coordinates of k are in the reciprocal axes of the conventional cell.", "The remaining notes are on the crystal's structure and ground state.", "In a crystal of molecules, the gap in r²SCAN+rVV10 was typically 35 to 45% narrower than by G₀W₀ in our tests."], "structure": {"cell": {"a": 7.315, "b": 8.801, "c": 11.059, "alpha": 77.93, "beta": 87.82, "gamma": 81.77}, "sites": [["C", "2i", 0.0259, 0.3115, 0.3847], ["C", "2i", 0.0321, 0.806, 0.3952], ["C", "2i", 0.0388, 0.013, 0.2058], ["C", "2i", 0.0723, 0.7859, 0.5201], ["C", "2i", 0.1075, 0.2693, 0.6389], ["C", "2i", 0.1345, 0.9047, 0.2997], ["C", "2i", 0.1489, 0.2658, 0.7624], ["C", "2i", 0.2048, 0.8641, 0.5616], ["C", "2i", 0.2144, 0.363, 0.5488], ["C", "2i", 0.2697, 0.4785, 0.3314], ["C", "2i", 0.3157, 0.0871, 0.1126], ["C", "2i", 0.3274, 0.893, 0.2995], ["C", "2i", 0.4174, 0.9848, 0.2054], ["C", "2i", 0.4079, 0.3827, 0.2605], ["H", "2i", 0.0546, 0.1789, 0.0497], ["H", "2i", 0.11, 0.9626, 0.8002], ["H", "2i", 0.1711, 0.5557, 0.267], ["H", "2i", 0.3423, 0.5458, 0.3813], ["H", "2i", 0.3414, 0.352, 0.1844], ["H", "2i", 0.3506, 0.5863, 0.8422], ["H", "2i", 0.3763, 0.1612, 0.0357], ["H", "2i", 0.3797, 0.4859, 0.7256], ["H", "2i", 0.4071, 0.8101, 0.3714], ["H", "2i", 0.4341, 0.0218, 0.7972], ["H", "2i", 0.474, 0.2763, 0.3206], ["H", "2i", 0.4962, 0.5751, 0.143], ["O", "2i", 0.0081, 0.6645, 0.7261], ["O", "2i", 0.3405, 0.4288, 0.5775], ["N", "2i", 0.1312, 0.099, 0.1169], ["N", "2i", 0.1681, 0.3794, 0.4254], ["N", "2i", 0.1872, 0.2676, 0.8629], ["N", "2i", 0.3123, 0.9294, 0.5968], ["N", "2i", 0.4452, 0.5223, 0.7936], ["Br", "2i", 0.2837, 0.7337, 1]], "relaxed_in": "r²SCAN+rVV10", "starting_structure": "a measured one from the Crystallography Open Database"}, "values": {"refractive_index_at_long_wavelengths": 1.85, "electronic_permittivity": 3.42, "refractive_index_at_589_nm": 1.94, "refractive_index_at_589_nm_by_polarisation": {"at 38° from b": 1.63, "at 53° from a": 1.95, "at 38° from c": 2.18}, "birefringence_at_long_wavelengths": 0.428, "birefringence_at_589_nm": 0.55, "abbe_number": 10, "onset_of_direct_absorption_at_1_per_μm_eV": 3.06, "onset_above_band_gap_eV": 0.07, "onset_of_direct_absorption_at_10_per_μm_eV": 3.17, "direct_absorption_at_589_nm_per_μm": 0, "efficiency_of_an_ideal_solar_cell_0.5_μm_thick_by_direct_absorption_percent": 4.0}, "ground_state": {"method": "r²SCAN+rVV10", "program": "dft", "energy_above_hull_meV_per_atom": 229, "magnetic_order": "none"}, "notes_on_the_results": {"notes": ["Every transition is moved up by 0.68 eV, which makes the least direct gap 2.99 eV, as in HSE06. That is also its band gap.", "The transition across r²SCAN+rVV10's least direct gap, at the zone-boundary point k = (0.5, 0, 0), is forbidden or nearly so: its Kane energy 2|p|²/m is under 0.01 eV. The first transition at that point whose mean Kane energy is 1 eV or more lies 1.47 eV higher.", "Some polarisation reaches 1 per μm at 3.03 eV, and at 3.61 eV all of them do, a spread of 0.58 eV. The first polarisation lies at 43° from c and the last at 40° from b, 83° apart.", "Up to 10 eV, the mean ε₂, smoothed by 0.1 eV, has peaks of 2.1 at 3.3 eV, 3.6 at 5.0 eV, 3.9 at 6.3 eV and 2.6 at 8.8 eV.", "Sunlight (AM1.5G) offers 1.9 mA/cm² above the band gap of 2.99 eV, of which a film 500 nm thick on a mirror, with no reflection at its front, absorbs 1.6. With only the radiative loss of a perfect absorber with that gap, a film's efficiency would be 4.0%."]}, "run_times": {"this_property": ["HSE06 single point with band energies (68 atoms, 18 k-points, bands at 7 k-points): 37 s on 32 vCPUs (AMD EPYC).", "r²SCAN+rVV10 single point with independent-particle optics (68 atoms, 32 k-points, 278 bands, k·p interpolation between the k-points): 63 s on 16 vCPUs (Intel Xeon).", "r²SCAN+rVV10 single point with independent-particle optics (68 atoms, 32 k-points, 1 k-point for the optics, 88 empty bands): 58 s on 16 vCPUs (Intel Xeon).", "Together these used 52 vCPU-minutes."]}}